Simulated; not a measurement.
{"formula": "V2Mo6Al", "space_group": "C2/m", "property": "electric field gradients and quadrupole couplings", "method": {"name": "r²SCAN", "program": "dft", "known_error": "In our tests on 74 crystals, 83 quadrupole couplings of various elements lay typically 10% from the measured ones, and within 25% four times in five, though small ones can be far off."}, "notes": ["The gradients are for atoms at rest. Vzz is the tensor's principal value of largest size. A coupling is the size of eQVzz/h, for the isotope's tabulated quadrupole moment Q (Stone, IAEA, INDC(NDS)-0833, 2021). A site's number counts its element's sites in the structure's order."], "caution": "Some of these results are doubtful; see the notes after them.", "values": {"sites": {"V": {"Vzz_1e21_V_per_m2": -2.25, "asymmetry": 0.75, "isotope": "51V", "quadrupole_coupling_size_MHz": 2.83, "highest_NQR_line_MHz": 0.57}, "Mo1": {"Vzz_1e21_V_per_m2": 1.72, "asymmetry": 0.37, "isotope": "95Mo", "quadrupole_coupling_size_MHz": 0.916, "highest_NQR_line_MHz": 0.268}, "Mo2": {"Vzz_1e21_V_per_m2": 1.36, "asymmetry": 0.34, "isotope": "95Mo", "quadrupole_coupling_size_MHz": 0.724, "highest_NQR_line_MHz": 0.213}, "Mo3": {"Vzz_1e21_V_per_m2": -1.75, "asymmetry": 0.71, "isotope": "95Mo", "quadrupole_coupling_size_MHz": 0.932, "highest_NQR_line_MHz": 0.259}, "Al": {"Vzz_1e21_V_per_m2": 0.45, "asymmetry": 0.92, "Vzz_axis": "towards a neighbouring V", "isotope": "27Al", "quadrupole_coupling_size_MHz": 1.58, "highest_NQR_line_MHz": 0.424}}}, "structure": {"cell": {"a": 12.958, "b": 4.369, "c": 5.114, "beta": 111.21}, "sites": [["V", "4i", 0.1121, 0, 0.5755], ["Mo", "4i", 0.2225, 0, 0.1163], ["Mo", "4i", 0.3355, 0, 0.672], ["Mo", "4i", 0.4445, 0, 0.2313], ["Al", "2a", 0, 0, 0]], "relaxed_in": "r²SCAN", "starting_structure": "a calculated one from the Alexandria database"}, "ground_state": {"method": "r²SCAN", "program": "dft", "energy_above_hull_meV_per_atom": 92, "magnetic_order": "none"}, "notes_on_the_results": {"notes": ["By Löwdin's projections, Al's p orbital along the axis of Vzz holds 0.86 electrons, and the two across it 0.84 each on average. These counts move charge from anions to cations, so they compare only between sites with like neighbours, and to about 0.03 electron. In our tests an imbalance of under 0.2 electron followed the gradient poorly.", "At V, Mo1, Mo2 and Mo3, a coarser mesh of k-points may change the gradient by up to a quarter, or by 0.04 × 10²¹ V/m² where it is small.", "Where the asymmetry is near 1, Vzz's sign and axis say little."]}, "run_times": {"this_property": ["r²SCAN single point with electric field gradients, 2 runs (9 atoms): 27 s (1,625 k-points) and 38 s (3,087 k-points) on 16 vCPUs.", "r²SCAN single point (9 atoms, 720 k-points): 22 s on 16 vCPUs (Intel Xeon).", "Together these used 23 vCPU-minutes."]}}